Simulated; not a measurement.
{"formula": "Zr2MoO6", "space_group": "P-1", "property": "electronic permittivity and Born charges", "method": {"name": "HSE06 perturbation theory, with the ions held, on the structure from r²SCAN+U (U = 2.7 eV on Mo), in its magnetic order", "program": "dft", "known_error": "In our tests of HSE06 on 15 magnetic insulators, beside four in which it gave no value or didn't finish, the electronic permittivity was typically 6% from the measured one, and no crystal's mean error was much over 10%, except in two compounds of Eu, whose values were 20 and 51% too high, but no tested crystal had a moment on a 4d or 5d metal."}, "notes": ["The indices and the reflectance, at normal incidence, hold well below the gap and above the vibrations, and the polarisability is by Clausius and Mossotti's relation. A single permittivity is a mean over directions, and the single index and the reflectance follow from the mean electronic permittivity. The principal indices are listed lowest first, and the birefringence is their spread.", "Tensors have x along a and y in the plane of a and b, and a Born tensor is that of the atom at its site's listed position, with a row for each direction of the field. An element's sites are numbered in the structure's order.", "The structure's stability wasn't tested in HSE06.", "The remaining notes are on the crystal's structure and ground state.", "The gap in r²SCAN+U may be too narrow, but a U on Mo or W can also open a gap in a crystal that is really a metal.", "r²SCAN+U can choose the wrong magnetic order, or give one to a crystal that really has none."], "caution": "Some of these results are doubtful; see the notes after them.", "values": {"electronic_permittivity": 5.64, "refractive_index": 2.38, "principal_refractive_indices": [2.205, 2.347, 2.56], "birefringence": 0.355, "reflectance_below_the_gap": 0.166, "electronic_polarisability_Å3_per_formula_unit": 14.8, "electronic_permittivity_tensor": [[6.45, -0.35, 0.2], [-0.35, 5.04, 0.2], [0.2, 0.2, 5.43]], "born_charges_e": [{"site": "Zr", "mean": 5.47, "tensor": [[5.36, -0.19, 0.29], [-0.04, 5.21, -0.22], [-0.03, -0.02, 5.85]]}, {"site": "Mo", "mean": 5.24, "tensor": [[6.48, -1.17, 0.92], [-0.89, 4.44, 1.39], [0.71, 0.87, 4.81]]}, {"site": "O1", "mean": -2.81, "tensor": [[-2.94, 0.27, 0.01], [0.15, -2.41, -1.54], [0.02, -1.29, -3.07]]}, {"site": "O2", "mean": -2.67, "tensor": [[-2.41, -0.01, -0.13], [-0.01, -2.85, -0.21], [-0.01, -0.18, -2.77]]}, {"site": "O3", "mean": -2.61, "tensor": [[-3.24, 0.51, -0.62], [0.34, -2.17, 1.28], [-0.34, 1.06, -2.42]]}]}, "structure": {"cell": {"a": 3.333, "b": 4.072, "c": 7.944, "alpha": 75.59, "beta": 78.69, "gamma": 89.79}, "sites": [["Zr", "2i", 0.3229, 0.3294, 0.3435], ["Mo", "1a", 0, 0, 0], ["O", "2i", 0.1163, 0.7931, 0.791], ["O", "2i", 0.2657, 0.7552, 0.4648], ["O", "2i", 0.4239, 0.7324, 0.1171]], "relaxed_in": "r²SCAN+U (U = 2.7 eV on Mo)", "starting_structure": "a calculated one from the Alexandria database"}, "ground_state": {"method": "r²SCAN+U", "program": "dft", "energy_above_hull_meV_per_atom": 74, "magnetic_order": "ferromagnetic", "kind_of_order_is_decided_in_this_method": false}, "notes_on_the_results": {"notes": ["Where the gap without exact exchange is narrow or closed, as it is here, HSE06's electronic permittivity can be far off.", "The remaining notes are on the crystal's structure and ground state.", "The magnetic order is undecided, since the lowest states are too close to rank with confidence.", "The gap depends on the order: in r²SCAN+U and on the same k-points, another state, with opposed spins and no net moment, has a gap that is 0.15 eV wider.", "A U works against bonds between atoms of Mo or W, and favours moments in their place. In this crystal, atoms of Mo or W have moments, and their polyhedra share edges or faces. Not all such neighbours really bond. But if these do, their moments, their couplings and the gap may be false, and a form with shorter bonds may be more stable. An oxide may also seem much more stable than it is: of 36 with such moments, the U lowered the energy above the hull in 28, and by over 100 meV per atom in 11."]}, "run_times": {"this_property": ["HSE06 single point (9 atoms, 48 k-points, spin-polarised): 85 s on 16 vCPUs (Intel Xeon).", "HSE06 DFPT permittivity and Born charges with their ground state (9 atoms, 48 k-points, further k-points of its own for the field's response, spin-polarised): 6.6 min on 16 vCPUs (Intel Xeon).", "Together these used 2.1 vCPU-hours."]}}